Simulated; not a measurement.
{"formula": "Li6MnFe3(PO4)6", "space_group": "P1", "property": "magnetic ground state among collinear orders", "method": {"name": "r²SCAN+U (U = 1.7 eV on Mn and 2.5 eV on Fe)", "program": "dft", "known_error": "On oxides and halides with a U in our tests, it told rightly whether a magnet has a net moment or is an antiferromagnet in 158 of 184, missed measured ordered moments by 0.3 μB on average, and gave an order to 10 of 11 that really have none. Its competing phases and elements may have used any of our builds. Put on one zero, their energies agreed within 0.13 meV per atom in nine of ten, but about one magnetic run in fifty ended in another state."}, "notes": ["The moments are spins alone, and a site's is that within a sphere whose radius is about 0.4 of its atom's shortest bond.", "A label such as Fe1 counts that element's sites, in the structure's order.", "In our tests on oxides, the gap in r²SCAN with a U missed measured ones by 0.5 eV on average, and was about as often too wide as too narrow."], "caution": "Some of these results are doubtful; see the notes after them.", "structure": {"cell": {"a": 8.416, "b": 8.413, "c": 8.592, "alpha": 91.45, "beta": 118.45, "gamma": 118.84}, "sites": [["Li", "1a", 0, 0, 0], ["Li", "1a", 0.0119, 0.8488, 0.6241], ["Li", "1a", 0.1247, 0.3043, 0.7004], ["Li", "1a", 0.2505, 0.6147, 0.3691], ["Li", "1a", 0.7663, 0.2425, 0.2534], ["Li", "1a", 0.8924, 0.5564, 0.9326], ["Mn", "1a", 0.7152, 0.0734, 0.674], ["Fe", "1a", 0.2831, 0.2799, 0.451], ["Fe", "1a", 0.295, 0.7775, 0.9548], ["Fe", "1a", 0.7225, 0.5692, 0.1739], ["P", "1a", 0.1998, 0.8797, 0.2544], ["P", "1a", 0.2191, 0.4043, 0.0765], ["P", "1a", 0.4808, 0.1713, 0.8346], ["P", "1a", 0.5271, 0.6776, 0.7876], ["P", "1a", 0.7918, 0.4435, 0.5525], ["P", "1a", 0.7987, 0.9673, 0.3694], ["O", "1a", 0.0188, 0.6712, 0.2177], ["O", "1a", 0.0776, 0.2185, 0.9119], ["O", "1a", 0.1491, 0.027, 0.2788], ["O", "1a", 0.1575, 0.5487, 0.0189], ["O", "1a", 0.1753, 0.3644, 0.2308], ["O", "1a", 0.1903, 0.8819, 0.0692], ["O", "1a", 0.3293, 0.9599, 0.8097], ["O", "1a", 0.3323, 0.2252, 0.6937], ["O", "1a", 0.3521, 0.6381, 0.8247], ["O", "1a", 0.402, 0.5539, 0.5839], ["O", "1a", 0.4061, 0.9118, 0.4208], ["O", "1a", 0.458, 0.4964, 0.1501], ["O", "1a", 0.5584, 0.3617, 0.4892], ["O", "1a", 0.5918, 0.9319, 0.1953], ["O", "1a", 0.6061, 0.297, 0.0377], ["O", "1a", 0.6586, 0.2081, 0.8012], ["O", "1a", 0.6783, 0.6265, 0.9298], ["O", "1a", 0.6788, 0.8905, 0.8132], ["O", "1a", 0.7974, 0.959, 0.5502], ["O", "1a", 0.8286, 0.479, 0.3945], ["O", "1a", 0.8481, 0.2951, 0.6083], ["O", "1a", 0.8546, 0.8232, 0.35], ["O", "1a", 0.9481, 0.6325, 0.7192], ["O", "1a", 0.9798, 0.1757, 0.4091]], "relaxed_in": "r²SCAN+U (U = 1.7 eV on Mn and 2.5 eV on Fe)", "starting_structure": "a calculated one from the Alexandria database"}, "values": {"magnetic_order": "ferrimagnetic", "kind_of_order_is_decided_in_this_method": true, "net_moment_μB_per_formula_unit": 1.0, "magnetisation_T": 0.026, "site_moments_μB": {"Mn": -3.37, "Fe1": -4.01, "Fe2": 4.04, "Fe3": 4.0, "O1": 0.06, "O3": -0.06, "O4": 0.08, "O5": -0.06, "O6": 0.07, "O7": 0.06, "O8": -0.06, "O9": 0.07, "O10": -0.05, "O11": -0.04, "O12": 0.09, "O13": -0.08, "O14": 0.07, "O15": 0.06, "O17": 0.07, "O20": 0.06, "O22": 0.07, "O23": 0.04, "O24": -0.04}, "list_of_orders": [{"order": "the ground state's order (spins opposed in none of the Fe2–Fe3 pairs at 4.40 Å, none of the Fe1–Mn pairs at 4.42 Å, all of the Fe2–Mn pairs at 4.95 Å, all at 4.99 Å and all at 5.18 Å)", "energy_meV_per_magnetic_atom": -10.2}, {"order": "spins opposed in all of the Fe2–Fe3 pairs at 4.40 Å, all of the Fe1–Mn pairs at 4.42 Å, none of the Fe2–Mn pairs at 4.95 Å, none at 4.99 Å and none at 5.18 Å", "energy_meV_per_magnetic_atom": -10.1}, {"order": "spins opposed in none of the Fe2–Fe3 pairs at 4.40 Å, none of the Fe1–Mn pairs at 4.42 Å, all of the Fe2–Mn pairs at 4.95 Å, all at 4.99 Å and none at 5.18 Å", "energy_meV_per_magnetic_atom": -9.2}, {"order": "Fe opposed to Mn (spins opposed in none of the Fe2–Fe3 pairs at 4.40 Å, all of the Fe1–Mn pairs at 4.42 Å, all of the Fe2–Mn pairs at 4.95 Å, all at 4.99 Å and all at 5.18 Å)", "energy_meV_per_magnetic_atom": -2.8}, {"order": "parallel spins", "energy_meV_per_magnetic_atom": 0}]}, "ground_state": {"method": "r²SCAN+U", "program": "dft", "energy_above_hull_meV_per_atom": 20}, "notes_on_the_results": {"notes": ["By their coarse meshes of k-points, the list's energies can be several meV off.", "Spins are parallel out to 4.42 Å, and opposed in all of the Fe2–Mn pairs at 4.95 Å and in all at 4.99 Å.", "This is the lowest state found from 35 collinear starts. The list's distances and energies, per Mn or Fe atom, are from rougher runs with fewer k-points, on the structure relaxed from parallel spins. With the full k-points, and relaxed only where that promised a gain, this state lies 10.2 meV per Mn or Fe atom below parallel spins. Relaxing this order promised next to no gain, so its structure is the one to which the parallel start relaxed. The list leaves out further states, from −9.2 up.", "The electrons with a U may settle in several states, and this is the lowest that a search found in this cell."]}}